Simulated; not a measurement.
{"material": "amorphous Hf₅₂Nb₂₃Al₁₄La₁₁ oxide", "nominal_atomic_percent": {"Al": 4.68, "Hf": 17.39, "La": 3.68, "Nb": 7.69, "O": 66.56}, "how_its_cells_were_made": "The learned potential PET-MAD-S 1.6 cooled 6 melts of about 100 atoms (starting temperature 4100 to 4400 K) at 91 to 97 K/ps, with its pressure corrected to DFT's, to 45% of their starting temperature, and then to 300 K in a few ps. VASP, in r²SCAN+rVV10 without spin, then relaxed each glass's atoms and volume at 0 K. Springs kept the hot anions from pairing. So fast a quench leaves more disorder than a real glass has, and the composition may really crystallise or unmix.", "cell": "Number 4 of 6. One cell's values scatter about the glass's.", "atoms_in_the_cell": {"Al": 4, "Hf": 17, "La": 4, "Nb": 8, "O": 66}, "structure": {"method": "A learned potential's quench, last relaxed in r²SCAN+rVV10 by our DFT code.", "cubic_cell_side_angstrom": 10.843, "positions_angstrom": {"Al": [[6.52, 7.07, 3.22], [4.68, 3.24, 5.94], [6.52, 10.26, 9.71], [9.84, 3.46, 10.16]], "Hf": [[1.45, 3.81, 7.44], [4.2, 5.43, 8.33], [5.6, 0.58, 3.66], [9.71, 0.38, 8.53], [3.66, 3.77, 0.49], [9.39, 2.42, 5.81], [2.7, 0.72, 6.03], [6.39, 0.87, 6.97], [7.14, 5.81, 5.87], [5.74, 8.12, 7.16], [10.81, 10.37, 5.52], [9.47, 7.61, 7.51], [2.34, 2.0, 3.15], [0.44, 6.03, 9.62], [7.99, 9.57, 4.24], [3.88, 1.5, 8.9], [3.88, 10.64, 0.72]], "La": [[7.8, 1.41, 1.03], [3.11, 5.23, 4.11], [8.66, 8.27, 0.59], [2.24, 8.72, 8.48]], "Nb": [[1.74, 7.9, 1.62], [0.18, 4.04, 1.78], [5.16, 7.32, 0.04], [10.24, 6.83, 4.03], [6.37, 3.37, 9.35], [4.08, 8.7, 4.25], [7.04, 3.52, 3.99], [0.43, 0.35, 0.43]], "O": [[10.08, 5.37, 2.85], [7.45, 0.05, 2.87], [4.18, 5.69, 10.66], [6.56, 8.45, 10.17], [4.34, 0.56, 7.14], [10.72, 1.12, 6.88], [7.51, 7.11, 7.49], [8.17, 3.12, 9.72], [4.72, 6.93, 3.64], [1.84, 10.03, 1.05], [1.02, 6.57, 4.66], [0.41, 10.23, 9.54], [5.58, 2.9, 7.44], [9.23, 6.46, 5.69], [3.91, 0.82, 2.46], [10.81, 7.84, 2.17], [9.63, 2.94, 1.17], [5.85, 10.72, 0.49], [5.33, 6.11, 6.78], [5.78, 3.23, 0.26], [3.63, 3.56, 2.45], [9.15, 0.44, 4.93], [10.78, 4.13, 8.77], [0.51, 7.11, 7.79], [0.16, 3.62, 6.01], [2.27, 1.99, 7.72], [3.34, 4.38, 6.63], [9.81, 10.53, 1.24], [6.74, 7.76, 5.07], [5.98, 1.21, 9.15], [8.09, 7.99, 2.9], [1.22, 3.72, 3.35], [7.3, 5.46, 3.71], [7.88, 3.9, 5.95], [3.92, 8.46, 0.81], [9.66, 9.55, 7.25], [3.34, 2.43, 4.99], [10.12, 5.1, 0.18], [5.51, 9.34, 3.18], [2.48, 8.68, 3.34], [2.18, 5.46, 8.62], [8.76, 2.81, 3.88], [6.31, 6.82, 1.41], [3.97, 10.62, 4.74], [5.45, 4.43, 4.9], [4.0, 8.34, 6.13], [8.26, 10.6, 9.89], [1.3, 0.73, 4.44], [2.32, 6.27, 2.08], [9.94, 8.79, 4.61], [8.27, 1.5, 7.38], [6.01, 1.99, 5.16], [6.29, 2.41, 2.69], [4.03, 3.54, 9.25], [10.44, 1.71, 9.96], [9.51, 7.24, 9.5], [6.39, 9.86, 7.97], [6.57, 10.38, 5.41], [3.56, 10.42, 9.55], [1.04, 1.79, 1.61], [1.62, 4.19, 0.49], [3.33, 1.72, 0.05], [6.18, 5.16, 9.06], [1.67, 9.93, 6.58], [1.45, 7.53, 10.56], [4.47, 7.52, 8.77]]}}, "density": {"method": "The volume that VASP's r²SCAN+rVV10 gave after the learned potential's quench.", "known_error": "It was 4% from the measured density (root mean square) in 45 oxide glasses and dense films.", "g_per_cm3": 7.16}, "thermal_conductivity": {"method": "Calculated by the harmonic theory of Allen and Feldman, in r²SCAN+rVV10 without spin, by our plane-wave PAW DFT code. That relaxed the cell's atoms again at its volume, to 0.003 eV/Å, and found its force constants by perturbation theory, at 500 eV and Γ. They were interpolated to 4×4×4 wavevectors, with the long-ranged forces of the Born charges. A mode's diffusivity sums its couplings to the others by the heat flux, and we gave that sum's delta function a Gaussian's standard deviation of 1.1 meV, which is four spacings of the lower half of the modes. The modes have Bose–Einstein statistics, and the structure is frozen at every temperature. Anharmonicity, the long free paths of sound waves, any electrons' heat and a film's interfaces are left out.", "known_error": "It usually reads low, and it failed its check on films. For about 55 bulk oxide glasses at room temperature, it gave a median 0.8 of the measured value, and 0.65 to 1.1 for eight in ten. About a quarter of those were measured as diffusivities, which we multiplied by our own heat capacities. For 19 oxide and nitride films the median was 0.8 too, but that range was 0.5 to 1.6, and it predicted the changes between one laboratory's films no better than assuming none. In–Zn and In–Ga–Zn oxides read 0.45 to 0.75, and no oxide of Hf or Zr could be checked. Other temperatures are nearly unchecked, and the cold values can be much lower still, as Si₃N₄'s was at 100 K.", "at_300_k_w_per_m_k": 0.791, "along_x_y_and_z_at_300_k_w_per_m_k": [0.771, 0.821, 0.78], "by_temperature_w_per_m_k": {"100 K": 0.388, "150 K": 0.534, "200 K": 0.646, "250 K": 0.73, "300 K": 0.791, "400 K": 0.868, "500 K": 0.912, "600 K": 0.938}}, "dielectric_response": {"method": "Perturbation theory in r²SCAN+rVV10 by our DFT code, on a shifted 2×2×2 mesh, with the ions' part from the harmonic modes at Γ. One soft mode can dominate that part in a cell.", "known_error": "These weren't themselves checked against measurements. In 356 oxide cells both constants were a median 2% above those of a method in VASP, whose static constant erred by about 25% against measured oxides. That one was 1.6 to 1.8 times too high for five of nine films with much La or Zr, and only 0.4 to 0.6 of the four highest measured constants, those of Nb₂O₅, SrTa₂O₆, LaLuO₃ and a bismuth borate.", "electronic_dielectric_constant": 4.26, "static_dielectric_constant": 21.3, "mean_born_charges_e": {"Al": 3.21, "Hf": 4.98, "La": 4.58, "Nb": 5.5, "O": -2.42}}, "run_times": ["r²SCAN+rVV10 relaxation, perturbation theory with a field and Allen–Feldman sums in our DFT code (99 atoms): 837 s on 16 vCPUs (AMD EPYC)."]}